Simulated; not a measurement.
{"formula": "Cu2BeSiS4", "space_group": "I-42m", "property": "point defect", "of": {"defect": "Cu on Be's site"}, "method": {"name": "HSE06 supercell at one k-point, with the atoms held where r²SCAN left them after a search in PBEsol, and corrected for its size", "program": "VASP 6.6.1, with our DFT code for the band gap and the permittivities, and pydefect 0.10.1 for the correction"}, "notes": ["Charges from +1 to −3 were calculated, in a supercell of 48 atoms whose images lie 9.5 Å apart. There, at one mean-value k-point, away from Γ, VASP relaxed 16 defect structures with PBEsol, and then, with r²SCAN, the best at each charge that the defect held. A relaxation stops, often at its first step in the second functional, once it is predicted to gain under 4 meV more in the first or 8 meV in the second, and that gain is counted. One that runs out of steps may have up to 50 meV left. The size correction (after Kumagai and Oba) uses a static permittivity of 8.3 to 8.8 by axis.", "VASP then ran HSE06 on five of the defect's structures and on the perfect cell, with the atoms held. Those are the states that were stable in r²SCAN or might become so, with any other spin that lay lowest in PBEsol but that neither of the two could hold, and the hybrid hasn't tested any other charge. The valence-band top is the perfect cell's highest level, moved by r²SCAN's step from its k-point to the true top, and the gap of 2.7 eV is HSE06's by our DFT code.", "Only the nearest neighbours are listed, so longer bonds may be left out.", "The remaining notes are on the crystal's structure and ground state.", "r²SCAN puts Cu's and Ag's filled d levels too high, so such a compound's gap is typically 0.6 to 1.1 eV too narrow, and can close."], "caution": "Some of these results are doubtful; see the notes after them.", "structure": {"cell": {"a": 5.005, "c": 10.596}, "sites": [["Cu", "4d", 0, 0.5, 0.25], ["Be", "2a", 0, 0, 0], ["Si", "2b", 0, 0, 0.5], ["S", "8i", 0.2493, 0.2493, 0.1158]], "relaxed_in": "r²SCAN", "starting_structure": "a calculated one, made by putting other elements into a structure from the Materials Project or the Crystallography Open Database and relaxing it with the learned potential PET-OMat"}, "values": {"host_band_gap_eV": 2.71, "stable_charges": [0, -1], "transition_levels": [{"charges": "0/-1", "above_valence_band_eV": null, "below_conduction_band_eV": null}]}, "ground_state": {"method": "r²SCAN", "program": "our DFT code", "energy_above_hull_meV_per_atom": 35, "magnetic_order": "none"}, "notes_on_the_results": {"notes": ["A carrier that is widely spread in r²SCAN isn't shown to be localised in the hybrid. In so small a cell its exchange with itself and the size correction then make its level too deep, so that isn't settled. In our tests such acceptors came out 0.15 to 0.35 eV deeper than measured.", "As the Fermi level rises through the gap, the defect's charge goes from 0 to −1. (0/−1) isn't settled, and came out 0.24 eV above the valence-band top and 2.47 eV below the conduction-band bottom. No positive state was found to be stable in the gap (though the crossing (+1/0) lies only 0.16 eV inside the valence band).", "Counting from the valence-band top, the study from r²SCAN's energies, in the same gap, has (0/−1) shallow, about 0.15 eV from the valence-band top by a hydrogen-like model. Not all of that study's levels are settled.", "At a charge of −1, it has 4 S at 2.28 Å, where Be had 4 S at 2.15 Å. At a charge of 0, with one unpaired electron, it has 4 S at 2.27 Å, where Be had 4 S at 2.15 Å.", "Where Cu has a partly filled d or f shell, its levels are less sure, since its structures and spins come from semilocal functionals, and a hybrid too can misplace such a shell. Not every starting structure settled in the search for a distortion that traps a hole at a charge of −3, so a lower state at a charge of −2 may have been missed.", "HSE06 often makes so wide a gap too narrow, by a few tenths of an eV or, in the widest, by over 2 eV, so levels may lie further from one edge or both than is given, and one just inside the true gap may be missed.", "The remaining notes are on the crystal's structure and ground state.", "The crystal lies 35 meV per atom above another structure of this formula, one from our own calculations in space group I-4."], "on_the_method": {"known_error": "This sort of defect wasn't checked systematically, but donors' levels deeper than 0.1 eV were 0.3 eV from measured ones on average, and anion vacancies' 0.5 eV."}}, "run_times": {"this_property": ["Our DFT code, r²SCAN single point (8 atoms, 75 k-points): 7 s on 4 vCPUs (AMD EPYC).", "Our DFT code, HSE06 single point with band energies (8 atoms, 75 k-points, bands at 4 k-points): 46 s on 16 vCPUs (AMD EPYC).", "Our DFT code, r²SCAN single point with band energies (8 atoms, 147 k-points, bands at 4 k-points): 11 s on 4 vCPUs (AMD EPYC).", "Our DFT code, r²SCAN DFPT Γ-point phonons, permittivity and Born charges with their ground state (8 atoms, 128 k-points, further k-points of its own for the field's response): 20 s on 16 vCPUs (AMD EPYC).", "pydefect, finite-size charge corrections, 23 runs: 2 to 3 s each on 4 vCPUs, summing to 58 s.", "Its runs, timed or not, include those on the perfect crystal, and the semilocal search for the defect's structures."]}}